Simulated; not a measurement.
{"material": "Sr on ZnSe(001)", "family": "semiconductors under one contact", "design": {"semiconductor": "ZnSe", "face": "(001)", "contact": "Sr"}, "name": "Sr on ZnSe(001)", "semiconductor": "ZnSe", "semiconductor_face": "(001)", "contact": "Sr", "contact_structure": "fcc", "contact_space_group": "Fm-3m", "spin": "none, so any magnetic order is left out", "terminating_element": null, "segregated_element": null, "method": "Periodic cells of alternating semiconductor and contact, each with two interfaces and its own orientation of the contact, which takes the strain. The learned potential PET-MAD chose each cell's endings and arrangement. Our DFT code then relaxed all but the semiconductor's middle in r²SCAN (PAW, 480 eV). A barrier joins r²SCAN's Fermi level to the bulk's HSE06 band edges through the electrostatic potential in that middle, with spin–orbit coupling in the valence edge. It and the interface energy are means of the cell's two interfaces. The interface energy is against the bulk semiconductor and the strained contact, whose strain energy is the learned potential's, at the chemical potentials given, which are in the middle of any range that is left free, and against the pure element for any added atoms. That with no reservoir has each cell at the potentials that favour it least, of those that the two crystals allow. A relaxation has settled once its forces are under 0.12 eV/Å and the next step promises under 0.03 eV, or once they are under 0.35 eV/Å and two steps have gained under 0.03 eV.", "check_against_measurements": {"summary": "The calculated electron barriers were compared with 84 published values, for cleanly laid metals and a few silicides on 16 semiconductors, and their difference between two semiconductors under one contact was 0.42 eV off (root mean square), or 0.38 eV without two partly finished cases. Diamond, SiC, GaN and ZnO were then set aside, as their barriers had been 0.6 to 1.2 eV off in separate checks of changing the contact, and on the other eleven it was 0.30 eV off, against 0.58 eV for predicting none, with barriers that were 0.16 eV too low on average, and nearly 0.4 eV on ZnS, ZnTe and CdTe. The difference between two contacts on one III–V crystal was worse than predicting none, and so was that between two nitrides or other such compounds on Si or Ge. On Ge, counting a later comparison, six of the seven contacts that were calculated under 0.35 eV measure 0.49 to 0.60. The ordered alloys, InAs, GaSb, AlSb, AlP, BP, BAs, BeTe, CdSe, the polar faces of CdS, compound contacts on any of these but Si and Ge, hole barriers, interface energies and the effect of changing the face are unchecked.", "properties": {"electron barrier": {"bar": "missed, with an error in a change of 0.42 eV, against a bar of 0.40 and 1.50 for predicting no change, once two partly finished cases are counted", "least_change_taken_as_resolved": "0.45 eV"}}, "failed": {"a barrier's change between two contacts on one III–V crystal": "an error in a change of 0.22 eV, against a bar of 0.40 and 0.17 for predicting no change", "a barrier's change between two nitrides or other such compounds on Si or Ge": "an error in a change of 0.36 eV, against a bar of 0.40 and 0.26 for predicting no change"}}, "notes": ["every interface is clean and at 0 K; the search lets the outer 3 to 4 Å of each crystal mix, which for a reactive metal can take up most or all of the contact, as that may be only 11 Å thick", "the search is short and can miss the lowest arrangement, and the barriers have no image lowering or band bending", "the k-mesh is shifted to leave out the zone's centre, so states at a band's very edge aren't sampled; a negative barrier means that the Fermi level lies in the band, and its size is rough", "VASP supplied the band edges' small steps from the k-mesh to the true extrema, and the spin–orbit shift"], "caution": "Some of these results are doubtful; see the notes after them.", "electron_barrier_eV": 0.15, "hole_barrier_eV": 2.14, "hse06_band_gap_eV": 2.29, "interface_energy_J_per_m2": -4.46, "interface_energy_with_no_reservoir_J_per_m2": -3.69, "values_are": "means over the cells", "cells_without_a_result": 0, "barrier_standard_error_eV": 0.37, "barrier_standard_error_is": "from the difference between a cell's two interfaces", "chemical_potentials_against_the_elements_eV": {"Zn": -0.85, "Se": -0.85, "Sr": 0.0}, "cells": [{"contact_face": "(100)", "contact_strains_percent": [3.9, 3.9], "area_angstrom2": 80.3, "formula": "Se49Sr18Zn40", "electron_barrier_eV": 0.15, "hole_barrier_eV": 2.14, "interface_energy_J_per_m2": -4.46, "rough_electron_barriers_at_the_semiconductors_upper_and_lower_faces_from_the_field_in_its_middle_eV": [-0.23, 0.52], "k_mesh": [4, 4, 1], "largest_force_eV_per_angstrom": 0.07, "relaxation_settled": true, "thickest_mixed_layer_angstrom": 7.1, "contact_atoms": 18, "contact_atoms_over_3.6_angstrom_from_the_semiconductors": 0, "structure_from_the_learned_potential": {"lattice_angstrom": [[4.007, 8.015, 0.0], [-8.015, 4.007, 0.0], [5.525, -1.282, 34.015]], "species": ["Se", "Se", "Se", "Se", "Se", "Sr", "Sr", "Sr", "Se", "Sr", "Se", "Zn", "Zn", "Zn", "Zn", "Zn", "Sr", "Sr", "Sr", "Se", "Se", "Se", "Se", "Se", "Zn", "Zn", "Zn", "Zn", "Zn", "Se", "Se", "Se", "Se", "Se", "Zn", "Zn", "Zn", "Zn", "Zn", "Se", "Se", "Se", "Se", "Se", "Zn", "Zn", "Zn", "Zn", "Zn", "Se", "Se", "Se", "Se", "Se", "Zn", "Zn", "Zn", "Zn", "Zn", "Se", "Se", "Se", "Se", "Se", "Zn", "Zn", "Zn", "Zn", "Zn", "Se", "Se", "Se", "Se", "Se", "Zn", "Zn", "Zn", "Zn", "Zn", "Se", "Se", "Se", "Se", "Se", "Sr", "Sr", "Sr", "Zn", "Zn", "Zn", "Zn", "Zn", "Se", "Sr", "Sr", "Se", "Sr", "Sr", "Se", "Sr", "Sr", "Sr", "Sr", "Se", "Se", "Se", "Se"], "cartesian_positions_angstrom": [[-1.432, 2.33, -17.255], [-1.238, 8.142, -16.355], [-3.987, 7.181, -18.042], [1.442, 6.953, -20.228], [0.402, 11.138, -14.273], [-1.433, 5.448, -15.077], [-3.293, 9.334, -14.335], [-5.863, 5.211, -14.148], [-7.839, 7.307, -13.551], [0.982, 9.348, -11.068], [-4.135, 11.791, -12.225], [-3.423, 6.767, -12.476], [-3.678, 4.351, -12.188], [-1.647, 11.189, -11.068], [-2.283, 8.662, -11.312], [-1.225, 5.792, -11.648], [-4.204, 10.071, -9.599], [0.235, 2.339, -10.391], [-3.823, 5.963, -9.516], [1.998, 3.949, -8.54], [2.041, 8.176, -8.557], [-6.067, 4.053, -8.622], [-1.992, 8.072, -8.49], [-1.987, 3.789, -8.639], [0.03, 7.985, -7.119], [-0.066, 4.044, -7.125], [-3.937, 3.776, -7.121], [3.974, 8.166, -7.037], [-3.974, 7.991, -6.947], [-0.002, 9.938, -5.639], [-3.998, 5.9, -5.72], [-4.005, 10.07, -5.705], [0.007, 2.082, -5.637], [0.011, 5.986, -5.688], [2.004, 6.011, -4.25], [-2.004, 2.004, -4.25], [-2.004, 6.011, -4.25], [-2.004, 10.018, -4.25], [-6.011, 6.011, -4.25], [2.004, 8.014, -2.834], [-2.004, 4.007, -2.834], [-2.004, 8.014, -2.834], [-6.011, 4.007, -2.834], [-6.011, 8.014, -2.834], [-4.007, 8.014, -1.417], [0.0, 0.0, -1.417], [0.0, 4.007, -1.417], [0.0, 8.014, -1.417], [-4.007, 4.007, -1.417], [-4.007, 10.018, 0.0], [0.0, 2.004, 0.0], [0.0, 6.011, 0.0], [0.0, 10.018, 0.0], [-4.007, 6.011, 0.0], [-2.004, 6.011, 1.417], [-2.004, 10.018, 1.417], [-6.011, 6.011, 1.417], [2.004, 6.011, 1.417], [-2.004, 2.004, 1.417], [-2.004, 8.014, 2.834], [-6.011, 4.007, 2.834], [-6.011, 8.014, 2.834], [2.004, 8.014, 2.834], [-2.004, 4.007, 2.834], [0.0, 4.007, 4.25], [0.0, 8.014, 4.25], [-4.007, 4.007, 4.25], [-4.007, 8.014, 4.25], [0.0, 0.0, 4.25], [0.028, 6.033, 5.684], [-0.063, 10.024, 5.715], [-4.002, 6.022, 5.693], [-3.943, 10.033, 5.723], [-0.046, 1.984, 5.662], [-1.974, 6.064, 7.07], [2.064, 5.972, 7.061], [-2.068, 1.972, 7.075], [-6.055, 5.901, 6.985], [-1.995, 10.097, 7.222], [-1.849, 8.09, 8.682], [2.048, 7.972, 8.677], [-1.995, 4.0, 8.518], [1.923, 3.875, 8.411], [-6.002, 4.136, 8.772], [0.438, 5.748, 10.07], [-4.003, 6.471, 9.974], [-0.279, 1.976, 10.191], [-3.797, 3.376, 10.298], [0.179, 8.89, 10.264], [-1.971, 4.355, 11.768], [-0.611, 7.691, 12.29], [-2.83, 2.068, 12.289], [-7.557, 4.635, 13.296], [-4.489, 4.809, 13.76], [-2.767, 10.243, 11.091], [-5.113, 8.426, 12.072], [1.372, 8.784, 15.358], [0.465, 3.804, 13.974], [-1.681, 6.017, 13.75], [-4.342, 3.331, 19.302], [-6.94, 5.352, 16.813], [-1.196, 6.178, 16.818], [-3.805, 9.842, 14.792], [-4.907, 7.262, 15.936], [-3.086, 10.474, 21.071], [-0.236, 8.88, 17.922], [-1.312, 3.066, 16.603]]}, "structure_relaxed_in_r2scan": {"lattice_angstrom": [[4.007, 8.015, 0.0], [-8.015, 4.007, 0.0], [4.753, -1.027, 34.222]], "species": ["Se", "Se", "Se", "Se", "Se", "Sr", "Sr", "Sr", "Se", "Sr", "Se", "Zn", "Zn", "Zn", "Zn", "Zn", "Sr", "Sr", "Sr", "Se", "Se", "Se", "Se", "Se", "Zn", "Zn", "Zn", "Zn", "Zn", "Se", "Se", "Se", "Se", "Se", "Zn", "Zn", "Zn", "Zn", "Zn", "Se", "Se", "Se", "Se", "Se", "Zn", "Zn", "Zn", "Zn", "Zn", "Se", "Se", "Se", "Se", "Se", "Zn", "Zn", "Zn", "Zn", "Zn", "Se", "Se", "Se", "Se", "Se", "Zn", "Zn", "Zn", "Zn", "Zn", "Se", "Se", "Se", "Se", "Se", "Zn", "Zn", "Zn", "Zn", "Zn", "Se", "Se", "Se", "Se", "Se", "Sr", "Sr", "Sr", "Zn", "Zn", "Zn", "Zn", "Zn", "Se", "Sr", "Sr", "Se", "Sr", "Sr", "Se", "Sr", "Sr", "Sr", "Sr", "Se", "Se", "Se", "Se"], "cartesian_positions_angstrom": [[-0.74, 1.628, -16.407], [-1.201, 8.283, -16.266], [-3.889, 7.93, -19.181], [1.845, 6.838, -19.634], [-0.206, 11.925, -14.502], [-1.264, 5.133, -15.191], [-2.273, 9.666, -13.644], [-6.622, 6.131, -14.1], [-8.507, 7.798, -12.279], [0.894, 10.069, -10.866], [-4.158, 11.936, -12.407], [-4.055, 7.28, -12.116], [-4.384, 4.875, -12.17], [-1.926, 11.267, -10.971], [-2.511, 8.844, -10.714], [-1.967, 5.731, -11.869], [-6.044, 9.817, -11.032], [0.289, 1.975, -9.897], [-3.908, 5.994, -9.312], [2.018, 4.072, -8.486], [2.063, 7.993, -8.725], [-6.003, 3.926, -8.455], [-1.961, 8.053, -8.427], [-1.965, 3.855, -8.531], [0.136, 7.969, -7.212], [0.002, 4.041, -7.052], [-3.916, 3.8, -7.008], [3.94, 7.982, -7.126], [-3.967, 8.155, -7.015], [0.011, 9.889, -5.617], [-3.999, 5.98, -5.711], [-4.018, 10.082, -5.606], [-0.003, 1.987, -5.669], [0.014, 6.032, -5.664], [2.004, 6.011, -4.25], [-2.004, 2.004, -4.25], [-2.004, 6.011, -4.25], [-2.004, 10.018, -4.25], [-6.011, 6.011, -4.25], [2.004, 8.014, -2.834], [-2.004, 4.007, -2.834], [-2.004, 8.014, -2.834], [-6.011, 4.007, -2.834], [-6.011, 8.014, -2.834], [-4.007, 8.014, -1.417], [0.0, 0.0, -1.417], [0.0, 4.007, -1.417], [0.0, 8.014, -1.417], [-4.007, 4.007, -1.417], [-4.007, 10.018, 0.0], [0.0, 2.004, 0.0], [0.0, 6.011, 0.0], [0.0, 10.018, 0.0], [-4.007, 6.011, 0.0], [-2.004, 6.011, 1.417], [-2.004, 10.018, 1.417], [-6.011, 6.011, 1.417], [2.004, 6.011, 1.417], [-2.004, 2.004, 1.417], [-2.004, 8.014, 2.834], [-6.011, 4.007, 2.834], [-6.011, 8.014, 2.834], [2.004, 8.014, 2.834], [-2.004, 4.007, 2.834], [0.0, 4.007, 4.25], [0.0, 8.014, 4.25], [-4.007, 4.007, 4.25], [-4.007, 8.014, 4.25], [0.0, 0.0, 4.25], [0.023, 6.012, 5.656], [-0.034, 10.023, 5.69], [-3.965, 6.012, 5.664], [-3.951, 9.999, 5.675], [0.026, 1.99, 5.662], [-1.967, 6.072, 7.078], [2.054, 5.859, 7.022], [-2.01, 2.038, 7.012], [-5.954, 5.985, 7.055], [-2.022, 10.008, 7.183], [-1.983, 7.99, 8.682], [2.115, 7.933, 8.394], [-1.809, 4.086, 8.516], [1.98, 3.908, 8.525], [-5.911, 4.013, 8.614], [0.469, 6.0, 10.258], [-4.224, 6.747, 10.694], [-0.055, 1.803, 9.933], [-3.772, 3.478, 9.863], [0.145, 9.064, 9.354], [-1.825, 3.877, 11.642], [0.088, 8.256, 13.219], [-3.138, 1.873, 11.626], [-6.396, 5.254, 12.418], [-4.03, 4.456, 14.196], [-2.236, 10.329, 11.478], [-5.038, 9.444, 11.96], [0.782, 9.387, 16.756], [0.854, 4.001, 13.672], [-1.784, 6.201, 12.479], [-5.681, 2.946, 19.59], [-7.026, 5.785, 17.038], [-1.889, 6.492, 16.151], [-4.311, 10.241, 14.994], [-4.826, 7.391, 15.704], [-3.53, 10.59, 21.89], [-1.3, 8.035, 18.731], [-1.298, 3.322, 15.578]]}}], "notes_on_the_results": {"notes": ["in cell 1 the two interfaces together are rich in the semiconductor's anions, as the search could choose among a face's endings and add atoms; a real contact with fewer to draw on could have another barrier", "in cell 1 none of the contact's atoms is clear of the semiconductor's, so the Fermi level is the reacted layer's, which needn't be a metal", "at electron barriers under 0.22 eV the Fermi level is inside r²SCAN's own conduction band, whose electrons may hold the barrier up", "in its cell the two crystals have mixed, so the interface isn't abrupt: the barrier there is that of the mixed layer found, and not of the contact's own crystal and face, and the interface energy includes the heat of that reaction, as far as this thin cell and short search let it go", "the search could add or remove atoms at the chemical potentials given, as if from a reservoir, and the interface energy includes what that gained; had the two crystals been their only source, with pure elements left over, the same cells would give −3.69 J/m², or less if those elements reacted in turn", "in cell 1 the thin contact has sheared, changed its structure or lost its order, as most atoms in its middle have left its crystal's sites, and the interface energy includes what that gained", "the calculated gap is 0.2 to 0.4 eV narrower than the measured one"]}, "run_times": ["structure search with the learned potential PET-MAD (107 atoms): 446 s on 16 vCPUs (AMD EPYC).", "r²SCAN relaxation in our DFT code (107 atoms): 402 s on 16 vCPUs (AMD EPYC).", "r²SCAN single point in our DFT code (107 atoms): 995 s on 16 vCPUs (Intel Xeon)."]}